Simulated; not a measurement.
{"formula": "Ru2PdZn9", "space_group": "P4/mmm", "property": "orbital make-up of the electronic states", "method": {"name": "r²SCAN, with Löwdin's projections of the states", "program": "our DFT code", "known_error": "In our tests on 61 crystals, our DFT code and VASP agreed within 0.05 eV on a centre and 1 point on a share nine times in ten, but another choice of orbitals often changes a share by 10 to 60% of itself, and typically moves a centre by 0.1 eV, or by 0.3 for an early metal's d and 0.7 for a metal's p."}, "notes": ["Our DFT code projects the states on free atoms' orbitals, made orthogonal by Löwdin's method, and our own script averages over energy, so counts and shares are approximate.", "A shell's centre is the mean energy of the middle 80% of its filled states, over all its element's atoms, and its marks are the means around their 10% and 90% points. Its count includes its share of the bonds, so a formally empty shell has one too.", "In our tests against measurement (in arXiv:1505.05245 and arXiv:2007.11150), r²SCAN put the d states of Zn and Cd 1.6 to 3.2 eV too high.", "Energies are from the Fermi level, and states are counted down to −12 eV, or −17 for Zn 3d. A shell may have gaps between its marks, so its centre is a mean and needn't be a level. Weight in a distant band can pull a mark far out, and the centre too.", "Densities of states are of both spins, and are converged to about 5%, except beside narrow peaks and in dips. Those at the Fermi level are averaged over about 0.1 eV, so beside a steep edge they take in its tail."], "caution": "Some of these results are doubtful; see the notes after them.", "values": {"filled_shells": {"Ru 4d": {"electrons_per_atom": 8.1, "centre_eV": -2.15, "lower_mark_eV": -5.0, "upper_mark_eV": -0.5}, "Pd 4d": {"electrons_per_atom": 9.6, "centre_eV": -3.64, "lower_mark_eV": -5.7, "upper_mark_eV": -2.3}, "Zn 3d": {"electrons_per_atom": 10.0, "centre_eV": -7.77, "lower_mark_eV": -8.4, "upper_mark_eV": -7.1}}, "states_at_the_fermi_level_per_eV_per_atom": 0.5, "mean_states_per_eV_per_atom_in_ranges_from_the_fermi_level": {"−1.5 to 0 eV": 0.43, "−0.3 to 0 eV": 0.45, "0 to 0.3 eV": 0.44, "0 to 1.5 eV": 0.33}, "shares_at_the_fermi_level_percent": {"Ru 4d": 40, "Pd 4d": 6, "Zn 3d": 2, "the rest": 52}, "states_at_the_fermi_level_per_eV_per_atom_of_its_element": {"Ru 4d": 1.19, "Pd 4d": 0.35, "Zn 3d": 0.015}}, "structure": {"cell": {"a": 3.762, "c": 11.487}, "sites": [["Ru", "2g", 0, 0, 0.339], ["Pd", "1a", 0, 0, 0], ["Zn", "1c", 0.5, 0.5, 0], ["Zn", "2e", 0, 0.5, 0.5], ["Zn", "2h", 0.5, 0.5, 0.3316], ["Zn", "4i", 0, 0.5, 0.1705]], "relaxed_in": "r²SCAN", "starting_structure": "a calculated one from the Alexandria database"}, "ground_state": {"method": "r²SCAN", "program": "our DFT code", "energy_above_hull_meV_per_atom": 25, "magnetic_order": "none"}, "notes_on_the_results": {"notes": ["Within 1.5 eV of the Fermi level the density of states, per eV and atom and averaged over about 0.1 eV, is highest (0.58) at −0.55 eV. It stays above half of that from −0.88 to +0.72 eV. Within 1.5 eV of the Fermi level it is lowest (0.24) at −0.95 eV.", "The rest of the states lies in shells that aren't named, such as most elements' outer s, or in no orbital, as between the atoms. At the Fermi level it is so large that the named shells are a poor description. Most metals' empty p shells aren't projected on, so their neighbours' counts and shares take in part of that weight."]}, "run_times": {"this_property": ["Our DFT code, r²SCAN single point with density of states (12 atoms, 300 k-points, 1,944-point k-mesh for the density of states): 22 s on 16 vCPUs (AMD EPYC)."]}}